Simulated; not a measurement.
{"formula": "ZnInGaO4", "space_group": "Cmcm", "property": "point defect", "of": {"defect": "Ga vacancy"}, "method": {"name": "r²SCAN supercell at one k-point, searched from several starting structures in PBEsol, corrected for its size, and set against HSE06's band edges", "program": "VASP 6.6.1, with our DFT code for the band edges and the permittivity, and pydefect 0.10.1 for the correction", "known_error": "This sort of defect wasn't checked systematically, but donors' levels deeper than 0.1 eV were 0.4 eV from measured ones on average, and anion vacancies' 0.6 eV; formation energies were 0.5 eV off for Schottky and Frenkel pairs, nearly all in halides, and a like calculation of neutral oxygen vacancies was 0.8 eV off."}, "notes": ["Charges from +3 to −3 were calculated, in a supercell of 84 atoms whose images lie 9.8 Å apart. There, at one mean-value k-point, away from Γ, VASP relaxed 53 defect structures with PBEsol, and then, with r²SCAN, the best at each charge that the defect held. A relaxation stops, often at its first step in the second functional, once it is predicted to gain under 4 meV more in the first or 8 meV in the second, and that gain is counted. One that runs out of steps may have up to 50 meV left. The size correction (after Kumagai and Oba) uses a static permittivity of 9 to 23 by axis.", "At a charge of −1 or above, the vacancy's holes can bond the anions around it in many ways. So further starting structures brought those anions together, or moved one towards the empty site. The most promising new structures, if any, were also relaxed in r²SCAN, and count where it finds them clearly lower. A still lower one isn't ruled out.", "Only the nearest neighbours are listed, so longer bonds may be left out.", "The remaining notes are on the crystal's structure and ground state.", "The gap of an oxide of Zn, Cd, In or tetravalent Sn in r²SCAN is often half the real one."], "caution": "Some of these results are doubtful; see the notes after them.", "values": {"stable_charges": null, "transition_levels": null, "formation_energy_with_fermi_level_at_valence_band_top_eV": null, "formation_energy_with_fermi_level_in_mid_gap_eV": null}, "structure": {"cell": {"a": 5.797, "b": 8.96, "c": 6.419}, "sites": [["Zn", "4c", 0, 0.3383, 0.25], ["In", "4a", 0, 0, 0], ["Ga", "4c", 0, 0.6536, 0.25], ["O", "8f", 0, 0.2367, 0.5119], ["O", "8g", 0.2389, 0.5086, 0.25]], "relaxed_in": "r²SCAN", "starting_structure": "a calculated one from the Alexandria database"}, "ground_state": {"method": "r²SCAN", "program": "our DFT code", "energy_above_hull_meV_per_atom": 62, "magnetic_order": "none"}, "notes_on_the_results": {"notes": ["The band edges are HSE06's, by our DFT code, 2.7 eV apart. Aligned by the mean electrostatic potential, HSE06's valence-band top lies 0.87 eV below r²SCAN's, and its conduction-band bottom 0.28 eV above r²SCAN's, whose gap is 1.59 eV with the supercell's settings. Unless it is said below, a deep level stays put while those edges move, so its depth changes by that edge's shift.", "The defect's levels aren't settled, since at a charge of +1 a run didn't finish or didn't settle.", "The study goes on without counting those runs of the defect, so none of the numbers below is settled. That leaves no calculated state at a charge of +1, though one there may be stable. It may lie far lower, so any formation energy below may be far too high, and any charge beyond those that were calculated is a guess. As the Fermi level rises through the gap, the defect's charge goes from +3 to +2, then −1, then −2, then −3. (+3/+2) lies 0.33 eV above the valence-band top and 2.41 eV below the conduction-band bottom. (+2/−1) isn't settled: at a charge of +1, a state that holds its electron may be missing. Whatever that state's energy, the charges +2 and 0 cross 0.70 eV above the valence-band top and 2.04 eV below the conduction-band bottom. The charge of −1 may not be stable at all, since the state at a charge of +1 may lie lower. (−1/−2) lies 1.05 eV above the valence-band top and 1.69 eV below the conduction-band bottom. (−2/−3) lies 1.96 eV above the valence-band top and 0.77 eV below the conduction-band bottom. But one of the defect's orbitals is on the border between those that move with their band edge and those that don't, which leaves its level (−1/−2) unsettled.", "At a charge of −3, one Zn atom nearby moves 1.6 Å towards the site, and then has 6 O at 2.10 to 2.32 Å, while one other Zn atom moves 1.5 Å towards the site. At a charge of −2, with one unpaired electron and 80% of the atoms' spin on six O, one Zn atom nearby moves 1.6 Å towards the site, and then has 6 O at 2.05 to 2.29 Å, while one other Zn atom moves 1.5 Å towards the site. At a charge of −1, one Zn atom nearby moves 1.6 Å towards the site, and then has 6 O at 2.03 to 2.28 Å, while one other Zn atom moves 1.6 Å towards the site. At a charge of +2, with one unpaired electron and 64% of the atoms' spin on one O, one O atom nearby moves 1.5 Å towards the site, and then has 1 O at 1.40 Å, while one other O atom moves 0.8 Å, and 4 atoms have between them formed 2 O–O bonds of 1.40 to 1.51 Å. At a charge of +3, one O atom nearby moves 1.8 Å, into the empty site, and then has 1 O at 1.36 Å, and 4 atoms have between them formed 2 O–O bonds of 1.36 to 1.51 Å.", "Formation energy, not settled: 3.90 eV with the Fermi level in mid-gap (3.35 eV at the valence-band top and 0.39 eV at the conduction-band bottom), under the conditions of growth that favour the defect most, with a chemical potential, counted from the element at 0 K, of −3.76 eV for Ga, in equilibrium with O₂ gas at 1000 K and 1 bar, solid ZnO from the Materials Project and solid ZnGa₂O₄ from the Materials Project. Under the conditions that favour it least, it costs 2.95 eV more. These energies put the crystal 62 meV per atom above its competing phases of other formulas, so it is taken as level with them, which narrows the chemical potentials' range or fixes them.", "At a charge of −1 the defect can capture an electron from the conduction-band bottom, which frees 1.69 eV. Its luminescence isn't settled, since its level (−1/−2) turns on whether one of its orbitals moves with a band edge, which is in doubt, so these numbers are only for information. The atoms then move, by 0.8 amu^½ Å in mass-weighted distance, and give 0.34 eV to phonons, so the emission peaks at 1.35 eV. Of that relaxation, 0.28 eV is the correction for the cell's size, mostly for the ions' polarisation beyond it. The motion and its forces are only those within the cell. They relax too little within the cell for the phonons' energy to be told from noise, but by a classical estimate the band is 0.31 eV wide at half its height at 300 K. As it came, that energy is 48 meV, for a Huang–Rhys factor of 7.0, which is only for information. The two states' parabolas cross 1.3 eV up, which is the classical barrier to capture without light. Any error in HSE06's gap passes into these energies.", "These further numbers aren't settled. By r²SCAN's own states, at +3, +2, 0, −1, −2 and −3, (+2/−1) lies 0.63 eV above the valence-band top.", "The remaining notes are on the crystal's structure and ground state.", "Another structure of this formula, one from the Materials Project in space group R3m, lies 40 meV per atom below the crystal."]}, "run_times": {"this_property": ["Our DFT code, r²SCAN single point (14 atoms, 60 k-points): 9 s on 4 vCPUs (AMD EPYC).", "Our DFT code, HSE06 single point (14 atoms, 64 k-points): 37 s on 16 vCPUs (AMD EPYC).", "Our DFT code, r²SCAN single point with band energies (14 atoms, 180 k-points, bands at 4 k-points): 11 s on 4 vCPUs (AMD EPYC).", "Our DFT code, r²SCAN DFPT Γ-point phonons, permittivity and Born charges with their ground state (14 atoms, 96 k-points, further k-points of its own for the field's response): 45 s on 16 vCPUs (AMD EPYC).", "pydefect, finite-size charge corrections, 67 runs: 2 to 6 s each on 4 vCPUs, summing to 2.8 min.", "Its runs, timed or not, include those on the perfect crystal, and any on an element, but not those behind its hull of competing phases."]}}